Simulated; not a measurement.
{"formula": "Ag2Sc2US6", "space_group": "C2/m", "property": "electric field gradients and quadrupole couplings", "method": {"name": "r²SCAN", "program": "dft", "known_error": "In our tests on 74 crystals, none a known magnet or with a U, 83 quadrupole couplings lay typically 10% from the measured ones, but small ones can be far off, and in four salts with nearly degenerate d orbitals Fe's Mössbauer splittings were mostly 1.6 to 3 times too large."}, "notes": ["The gradients are for atoms at rest. Vzz is the tensor's principal value of largest size. A coupling is the size of eQVzz/h, for the isotope's tabulated quadrupole moment Q (Stone, IAEA, INDC(NDS)-0833, 2021). A site's number counts its element's sites in the structure's order.", "Spin–orbit coupling is left out, which can move the gradients at and beside U. In our tests it moved some heavy elements' by next to nothing, and Bi's in Bi₂Se₃ by over half.", "The gradients are those of the magnetic state, whose order, uneven filling of the orbitals or slight distortion can give a site a gradient or an asymmetry that the structure's symmetry forbids. Where it makes a site's atoms differ, the largest is given. An NQR line leaves out the hyperfine field of that order, which would split it.", "The remaining notes are on the crystal's structure and ground state.", "A partly filled 5f shell has several states in r²SCAN, and a calculation can end in one that is up to 0.1 eV per atom above the lowest, with another gap and another ranking of the magnetic orders. An order of the 5f electrons can distort a crystal far more here than it really does: in our tests it strained a cubic one by 3.5%.", "The ground state's moments on uranium are the spins alone, without the orbital moments that spin–orbit coupling brings. The real moments on uranium, and their order, may be quite different, or they may vanish.", "r²SCAN puts the filled 5f levels of uranium too high and the empty ones too low, so the real gap may be much wider than r²SCAN's.", "r²SCAN can choose the wrong magnetic order, or give one to a crystal that really has none."], "caution": "Some of these results are doubtful; see the notes after them.", "values": {"sites": {"Ag": {"Vzz_1e21_V_per_m2": 11.0, "asymmetry": 0.66}, "Sc": {"Vzz_1e21_V_per_m2": -0.74, "asymmetry": 0.88, "Vzz_axis": "at 75° to its shortest bond (to S)", "isotope": "45Sc", "quadrupole_coupling_size_MHz": 3.96, "highest_NQR_line_MHz": 0.778}, "U": {"Vzz_1e21_V_per_m2": null}, "S1": {"Vzz_1e21_V_per_m2": 4.09, "asymmetry": 0.13, "isotope": "33S", "quadrupole_coupling_size_MHz": 6.86, "highest_NQR_line_MHz": 3.44}, "S2": {"Vzz_1e21_V_per_m2": 4.69, "asymmetry": 0.47, "isotope": "33S", "quadrupole_coupling_size_MHz": 7.87, "highest_NQR_line_MHz": 4.08}}}, "structure": {"cell": {"a": 6.728, "b": 11.523, "c": 6.537, "beta": 86.09}, "sites": [["Ag", "4i", -0.225, 0, 0.0499], ["Sc", "4h", 0, 0.3301, 0.5], ["U", "2c", 0, 0, 0.5], ["S", "4i", 0.3651, 0, 0.2875], ["S", "8j", 0.1608, 0.1718, 0.7171]], "relaxed_in": "r²SCAN", "starting_structure": "a calculated one from the Alexandria database"}, "ground_state": {"method": "r²SCAN", "program": "dft", "energy_above_hull_meV_per_atom": 21, "magnetic_order": "antiferromagnetic"}, "notes_on_the_results": {"notes": ["In 10²¹ V/m², Vzz comes out as +13.4 (asymmetry 0.76) at U. That isn't given as a value, since the f shell may be partly filled, and this calculation can't be relied on for which of its orbitals are filled.", "Where the asymmetry is near 1, Vzz's sign and axis say little."]}, "run_times": {"this_property": ["r²SCAN single point with electric field gradients (22 atoms, 90 k-points, spin-polarised): 4.3 min on 16 vCPUs (Intel Xeon)."]}}